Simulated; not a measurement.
{"formula": "Rb2GeOTeSe", "space_group": "C2/m", "property": "relaxed structure and formation energy", "method": {"name": "r²SCAN+rVV10", "program": "dft"}, "notes": ["A learned potential took the relaxation's first steps, and DFT finished it. No distortion of lower symmetry was looked for, except any that an order of spins or orbitals brings, so the crystal may be unstable against one.", "The values with spin–orbit coupling rest on a further run, with no atom moved. All the others leave it out.", "The hull is built from a list of measured and predicted phases of these elements, in the same method. Most of those were relaxed by a learned potential and then loosely by DFT, which in a few left the potential's cell as it was.", "A label such as Rb1 counts that element's sites, in the structure's order.", "Our list of phases has no other structure of this formula, so none was compared.", "The gap in r²SCAN+rVV10 is typically 20 to 30% too narrow, by our tests."], "structure": {"cell": {"a": 13.808, "b": 6.988, "c": 10.172, "beta": 128.12}, "sites": [["Rb", "4i", 0.0807, 0, 0.3623], ["Rb", "4i", 0.2362, 0, 0.1377], ["Ge", "4i", 0.4009, 0, 0.8406], ["O", "4g", 0, 0.3163, 0], ["Te", "4i", 0.4201, 0, 0.6098], ["Se", "4i", 0.2099, 0, 0.7763]], "relaxed_in": "r²SCAN+rVV10", "before_relaxation": {"source": "a calculated one from the Open Quantum Materials Database", "space_group": "C2/m", "cell": {"a": 14.036, "b": 7.058, "c": 10.253, "beta": 127.73}, "sites": [["Rb", "4i", 0.0803, 0, 0.3604], ["Rb", "4i", 0.2515, 0, 0.1447], ["Ge", "4i", 0.4009, 0, 0.8415], ["O", "4g", 0, 0.3155, 0], ["Te", "4i", 0.4167, 0, 0.6066], ["Se", "4i", 0.2104, 0, 0.7753]]}}, "values": {"formation_energy_eV_per_atom": -1.233, "energy_above_hull_meV_per_atom": 63, "cohesive_energy_eV_per_atom": 3.53, "band_gap_eV": 2.27, "gap_is_direct": false, "least_direct_gap_eV": 2.51, "density_g_per_cm3": 4.01, "volume_Å3_per_atom": 32.18, "magnetic_order": "none", "formation_energy_with_spin_orbit_eV_per_atom": -1.232, "band_gap_with_spin_orbit_eV": 2.19, "least_direct_gap_with_spin_orbit_eV": 2.44, "dimensions_of_bonding": 3, "is_polar": false, "nearest_neighbours_Å": {"Ge–O": 1.85, "Ge–Se": 2.29, "Ge–Te": 2.52, "Rb–Se": 3.33, "Rb–O": 3.44}, "neighbours": {"Rb1": "2 Se at 3.33 and 3.41 Å and 3 Te (2 at 3.51 and 1 at 3.71 Å)", "Rb2": "2 O at 3.44 Å, 3 Se (1 at 3.46 and 2 at 3.57 Å) and 2 Te at 3.75 and 3.80 Å", "Ge": "2 O at 1.85 Å (88° apart), 1 Se at 2.29 Å and 1 Te at 2.52 Å [GeO₂SeTe, with angles of 88, 110, 112 and 120°]", "O": "2 Ge at 1.85 Å (92° apart) and 2 Rb at 3.44 Å", "Te": "1 Ge at 2.52 Å and 5 Rb at 3.51 to 3.80 Å", "Se": "1 Ge at 2.29 Å and 5 Rb at 3.33 to 3.57 Å"}, "shortest_distances_of_other_pairs_Å": {"Ge–Ge": 2.65, "Rb–Rb": 3.99}, "lowest_mixture_of_other_formulas": [{"formula": "Rb3GeSe3", "space_group": "C2/m", "share_of_atoms": 0.389, "formation_energy_eV_per_atom": -1.172, "structure_is_by_analogy": true}, {"formula": "Rb3GeTe3", "space_group": "C2/c", "share_of_atoms": 0.233, "formation_energy_eV_per_atom": -0.963, "structure_is_by_analogy": true}, {"formula": "Rb2Ge4O9", "space_group": "P-3c1", "share_of_atoms": 0.167, "formation_energy_eV_per_atom": -1.973, "structure_is_from": "the Materials Project"}, {"formula": "Rb2Te3", "space_group": "Pnma", "share_of_atoms": 0.111, "formation_energy_eV_per_atom": -0.872, "structure_is_from": "the Materials Project"}, {"formula": "GeO2", "space_group": "P4_2/mnm", "share_of_atoms": 0.1, "formation_energy_eV_per_atom": -1.903, "structure_is_from": "the Materials Project"}], "energy_above_that_mixture_meV_per_atom": 63}, "notes_on_the_results": {"notes": ["Through its 2 O, 1 Te and 1 Se, Ge shares an edge with 1 Ge. That count leaves out Rb.", "The formation energy is relative to bcc Rb, diamond Ge, O₂ molecules, trigonal Te and trigonal Se.", "No moments survive from a start with parallel spins.", "The band gap is indirect, from the zone-boundary point k = (1, 0, 0) to Γ. The least direct gap lies at Γ. Here k is in the reciprocal axes of the conventional cell."], "on_the_method": {"known_error": "On compounds with a large volume per atom in our tests, it missed measured formation enthalpies by 0.06 eV per atom and volumes by 1.7% on average. Its competing phases and elements may have used any of our builds. Put on one zero, their energies agreed within 0.13 meV per atom in nine of ten, but about one magnetic run in fifty ended in another state."}}, "run_times": {"relaxation_and_ground_state": ["The learned potential PET-MAD, first guess at the structure, which DFT may not use (12 atoms): 18 s on 4 vCPUs (Intel Xeon).", "r²SCAN+rVV10 single point, 2 runs (12 atoms): 13 s (18 k-points) and 35 s (24 k-points, spin-polarised) on 4 vCPUs (Intel Xeon).", "r²SCAN+rVV10 single point (12 atoms, 108 k-points): 18 s on 16 vCPUs (Intel Xeon).", "r²SCAN+rVV10 relaxation (12 atoms, 24 k-points, 7 steps): 13 s on 16 vCPUs (Intel Xeon).", "r²SCAN+rVV10 single point with band energies, 2 runs (12 atoms, 36 k-points): 7 s (bands at 21 k-points) and 19 s (bands at 61 k-points) on 16 vCPUs (Intel Xeon).", "r²SCAN+rVV10+SOC single point with band energies (12 atoms, 18 k-points, bands at 10 k-points): 21 s on 16 vCPUs (Intel Xeon).", "Together these used 25 vCPU-minutes."]}}